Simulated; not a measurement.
{"formula": "BaAgCuF6", "space_group": "P312", "property": "phonon spectrum", "method": {"name": "harmonic phonons by finite displacements in r²SCAN", "program": "Our DFT code for the forces and phonopy 4.13 for the interpolation, with our own scripts for the force constants and sums", "known_error": "In our tests of r²SCAN, 11 of 136 crystals with a measured structure had an imaginary mode, and in 7 crystals whose lowest mode was at 20i to 73i cm⁻¹, VASP's lay within 9 cm⁻¹ of it."}, "notes": ["The force constants are from frozen waves at 4 distinct wavevectors, on a superlattice that is at least 10 Å across.", "The LO–TO splitting is from Born charges and ε∞ found by perturbation theory in our DFT code with PBEsol+U, on the crystal as relaxed in PBEsol+U, with a U of 7 eV on Cu, so the longitudinal modes and the highest frequency are less sure than the rest.", "The optical frequencies at Γ are without the shift of the longitudinal modes.", "The zone's boundary is listed only where a wave doubles the cell.", "The dispersion's lines are in the reciprocal axes of the conventional cell, and run from Γ up to the wave that doubles the primitive cell. A point with * is interpolated, which is least sure for the lowest branches, and can make a real mode imaginary. At ζ = 0 the longitudinal modes have their shift for that direction. A mode with * that lies below the lowest calculated one may be the interpolation's own error.", "A negative frequency is an imaginary one.", "The remaining notes are on the crystal's structure and ground state.", "r²SCAN can choose the wrong magnetic order, or give one to a crystal that really has none."], "caution": "Some of these results are doubtful; see the notes after them.", "values": {"has_imaginary_modes": true, "most_imaginary_frequency_cm-1": -39, "most_imaginary_at": "Γ", "highest_frequency_cm-1": 489, "optical_frequencies_at_gamma_cm-1": [-39, 73, 73, 81, 102, 102, 168, 168, 179, 179, 186, 206, 243, 243, 260, 270, 278, 278, 343, 343, 430, 448, 448, 454], "highest_longitudinal_frequency_at_gamma_cm-1": 489, "frequencies_at_zone_boundary_cm-1": {"M": [-38, 20, 46, 70, 71, 74, 80, 101, 125, 143, 144, 178, 185, 201, 202, 238, 244, 263, 263, 279, 286, 343, 357, 415, 430, 447, 484], "L": [-31, 27, 47, 55, 75, 81, 96, 104, 110, 147, 147, 176, 177, 184, 201, 248, 248, 253, 265, 273, 291, 347, 377, 416, 439, 449, 458], "A": [54, 55, 55, 63, 73, 73, 88, 88, 116, 158, 158, 176, 176, 190, 202, 247, 247, 256, 280, 280, 292, 348, 348, 443, 443, 446, 486]}, "dispersion_cm-1": {"(ζ, 0, 0)": {"ζ = 0": [-39, 0, 0, 0, 73, 78, 81, 102, 107, 168, 173, 179, 186, 200, 206, 243, 243, 260, 270, 278, 304, 343, 360, 429, 448, 454, 489], "ζ = 5/24*": [-41, -15, 32, 49, 59, 84, 96, 98, 99, 160, 177, 178, 191, 192, 204, 241, 241, 257, 267, 280, 302, 344, 358, 429, 440, 448, 488], "ζ = 1/4*": [-41, -16, 38, 56, 57, 86, 95, 96, 99, 156, 177, 177, 187, 194, 203, 240, 240, 258, 266, 280, 300, 344, 357, 429, 435, 448, 487], "ζ = 1/2": [-38, 20, 46, 70, 71, 74, 80, 101, 125, 143, 144, 178, 185, 201, 202, 238, 244, 263, 263, 279, 286, 343, 357, 415, 430, 447, 484]}, "(ζ, ζ, 0)": {"ζ = 0": [-39, 0, 0, 0, 73, 78, 81, 102, 107, 168, 173, 179, 186, 200, 206, 243, 243, 260, 270, 278, 304, 343, 360, 429, 448, 454, 489], "ζ = 1/8*": [-42, -18, 33, 47, 65, 80, 94, 98, 101, 163, 168, 183, 190, 193, 204, 239, 243, 256, 267, 281, 301, 344, 357, 429, 438, 450, 487], "ζ = 1/3*": [-37, 9, 28, 53, 68, 73, 92, 94, 130, 145, 151, 157, 196, 198, 204, 241, 241, 248, 268, 286, 286, 348, 350, 414, 430, 448, 481], "ζ = 1/2": [-38, 20, 46, 70, 71, 74, 80, 101, 125, 143, 144, 178, 185, 201, 202, 238, 244, 263, 263, 279, 286, 343, 357, 415, 430, 447, 484]}, "(0, 0, ζ)": {"ζ = 0": [0, 0, 0, 32, 73, 73, 84, 102, 102, 168, 168, 179, 179, 206, 220, 243, 243, 260, 278, 278, 302, 343, 343, 448, 448, 454, 471], "ζ = 1/4*": [30, 39, 45, 47, 72, 74, 96, 96, 99, 160, 167, 177, 177, 197, 214, 244, 247, 258, 279, 279, 296, 341, 350, 442, 448, 449, 480], "ζ = 1/2": [54, 55, 55, 63, 73, 73, 88, 88, 116, 158, 158, 176, 176, 190, 202, 247, 247, 256, 280, 280, 292, 348, 348, 443, 443, 446, 486]}}, "density_of_states": {"bin_width_cm-1": 25, "percent_of_modes": [2, 6, 8, 9, 5, 3, 7, 10, 3, 7, 8, 7, 0, 4, 3, 0, 2, 8, 2, 2], "percent_imaginary": 3.9}, "mean_frequency_cm-1": null, "zero_point_energy_meV_per_atom": null, "vibrational_entropy_J_per_K_mol_atoms": null, "isochoric_heat_capacity_J_per_K_mol_atoms": null}, "structure": {"cell": {"a": 5.765, "c": 5.201}, "sites": [["Ag", "1a", 0, 0, 0], ["Ba", "1d", "1/3", "2/3", 0.5], ["Cu", "1e", "2/3", "1/3", 0], ["F", "6l", 0.3899, 0.0623, 0.7923]], "relaxed_in": "r²SCAN", "starting_structure": "a calculated one from the Alexandria database"}, "ground_state": {"method": "r²SCAN", "program": "our DFT code", "energy_above_hull_meV_per_atom": 61, "magnetic_order": "ferromagnetic", "kind_of_order_is_decided_in_this_method": false}, "notes_on_the_results": {"notes": ["Those differ slightly, which adds to the error of any difference between the runs, and can by itself fail a check.", "There are imaginary modes at 3 of the 4 wavevectors that were calculated. The lowest calculated mode is 39i cm⁻¹ at Γ. It has 61% of its kinetic energy on F, 19% on Ag and 11% on Cu. F moves furthest. So the crystal would distort at 0 K, unless zero-point motion prevents it. Heat can make such a structure stable, which harmonic phonons can't show.", "The sums over the modes don't count as values, since they need every mode to be real. With every imaginary mode, which is 3.9% of all, taken as a real one of the same size, the sums over the zone give a mean frequency of 212 cm⁻¹, a zero-point energy of 39.5 meV per atom, and at 298 K an entropy of 32.8 and a heat capacity of 22.3 J/(K·mol of atoms). The lowest gap in the spectrum runs from 130 to 141 cm⁻¹.", "The forces are those of its calculated ferromagnetic order at 0 K.", "The remaining notes are on the crystal's structure and ground state.", "The magnetic order is undecided, since the lowest states are too close to rank with confidence.", "The gap depends on the order: in r²SCAN and on the same k-points, another state, with opposed spins and no net moment, has a gap that is 0.06 eV wider.", "Without a U, the gap in r²SCAN of a compound with moments on an open d shell can be several times too narrow."]}, "run_times": {"this_property": ["Our DFT code, r²SCAN single point, 47 runs (spin-polarised): from 29 s (9 atoms, 432 k-points) to 3.4 min (18 atoms, 216 k-points) on 16 vCPUs, summing to 47 min.", "Our DFT code, PBEsol+U single point (9 atoms, 80 k-points, spin-polarised): 13 s on 4 vCPUs (AMD EPYC).", "Our DFT code, PBEsol+U search for the lowest filling of the orbitals, 3 runs (9 atoms, 3×3×3 k-mesh, spin-polarised, light settings): 7 s to 1.7 min each on 4 vCPUs (AMD EPYC), summing to 2.2 min.", "Our DFT code, PBEsol+U single point, 10 runs (9 atoms, spin-polarised): from 7 s (32 k-points, light settings) to 33 s (256 k-points) on 4 vCPUs (AMD EPYC), summing to 2.5 min.", "Our DFT code, PBEsol+U relaxation, 3 runs (9 atoms, spin-polarised): from 12 s (135 k-points, 2 steps) to 42 s (7×7×7 k-mesh, 10 steps) on 16 vCPUs (AMD EPYC), summing to 72 s.", "Our DFT code, PBEsol+U single point with band energies (9 atoms, 256 k-points, bands at 258 k-points, spin-polarised): 31 s on 16 vCPUs (AMD EPYC).", "Our DFT code, PBEsol+U single point with band energies (9 atoms, 256 k-points, bands at 39 k-points, spin-polarised): 40 s on 4 vCPUs (AMD EPYC).", "Our DFT code, PBEsol+U DFPT permittivity and Born charges with their ground state (9 atoms, 160 k-points, further k-points of its own for the field's response, spin-polarised): 40 s on 16 vCPUs (AMD EPYC).", "phonopy, phonon spectrum and thermal properties from given force constants (9 atoms): 3 s on 4 vCPUs (AMD EPYC).", "phonopy, phonon density of states from given force constants (9 atoms): 2 s on 4 vCPUs (AMD EPYC).", "phonopy, phonon dispersion from given force constants (9 atoms): 2 s on 4 vCPUs (AMD EPYC).", "Together these used 14 vCPU-hours."]}}